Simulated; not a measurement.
{"material": "amorphous SiO₂/largely crystalline HfO₂ with an oxide layer of 50% Dy and 50% Pa", "family": "dipole layers between amorphous silica and largely crystalline hafnia", "design": {"dopant": "Dy", "codopant": "Pa", "share": 50}, "added_cations_1e14_per_cm2": {"Dy": 3.63, "Pa": 3.63}, "method": "Learned potentials made this structure. NEP89 quenched the two films, and PET-MAD relaxed them, and then, with every mass set to 25 u, melted the middle of the stack at 5000 K, held it at 3200 K for 4.5 ps, cooled it to 1400 K in 9 ps and then to 100 K, and relaxed it. r²SCAN in our DFT code at 500 eV (PAW, Γ point, dipole correction) then relaxed it for up to 12 steps, towards 0.12 eV/Å. Atoms tagged 0 stayed where the potentials put them, and those tagged 2 moved as one body. The undoped stacks' and crystalline oxides' values were calculated beforehand in our DFT code, with the same PAW files. A threshold shift is the vacuum step of a blank, which is the same stack with a layer of HfO₂, less this stack's. The learned potential is poor for open 4f shells, so it melted Y in place of Dy, and only the DFT relaxation tells the two apart. There Dy is trivalent, with its 4f electrons held in the core, so their levels are left out of the gap.", "check_against_measurements": "This method missed its check: for six elements, differences between mean shifts were 0.32 V off, where 0.25 was allowed and predicting no change gives 0.44. That supports a large change's direction, and not its size. The other quantities are unchecked. Measured with Dy alone, in other stacks: about −0.25 V from a 1 nm cap, of which an unknown share reached the interface (Van Elshocht et al., Journal of Vacuum Science and Technology B 27, 209, 2009). No measured shift was compared for Pa.", "limits": "There is no silicon channel, gate metal or fixed charge, and the layer was put at the interface by hand. The potentials have no explicit long-range electrostatics. PET-MAD's energies favour large dipoles more than r²SCAN's do, so it probably exaggerates differences between layers. The slab's free faces can set its gap. The melt's height is fixed by an assumed volume for each oxide, which the added thickness mostly repeats.", "note": "This is one small glass. Its step scatters from glass to glass by 0.6 to 1.2 V, depending on the layer, so only the mean of many is a prediction. A state's shares are as our DFT code divides it among the atoms, and another division would give other shares.", "caution": "Some of these results are doubtful; see the notes after them.", "zero_of_the_shifts": "The blank only adds HfO₂ to HfO₂, which should shift nothing, yet its vacuum step lies 0.26 ± 0.05 V from that of the stack with no layer, for an unknown cause. So the zero of these shifts is unsure by about that much, and those from the blank were mostly more negative than the measured ones. This layer's mean shift is negative from the blank and positive from the stack with no layer, so the calculation doesn't show which way it moves a threshold.", "threshold_shift_of_all_cells_V": {"mean": -0.192, "standard_error": 0.068, "cells": 128, "mean_from_the_stack_with_no_layer": 0.073}, "r2SCAN": {"vacuum_step_hafnia_less_silica_eV": -2.944, "slab_gap_eV": 1.86, "highest_filled_state_shares": {"Si": 0.03, "O": 0.95, "Hf": 0.0, "Pa": 0.0, "Dy": 0.02}, "lowest_empty_state_shares": {"Si": 0.0, "O": 0.14, "Hf": 0.02, "Pa": 0.84, "Dy": 0.0}, "threshold_shift_V": 1.465, "largest_force_left_eV_per_angstrom": 1.054, "dopants": {"Dy": {"effective_coordination_number": 5.0, "oxygen_bond_angstrom": 2.256, "share_of_its_oxygens_on_Si": 0.62, "share_of_its_oxygens_on_Hf": 0.48}, "Pa": {"effective_coordination_number": 5.41, "oxygen_bond_angstrom": 2.166, "share_of_its_oxygens_on_Si": 0.24, "share_of_its_oxygens_on_Hf": 0.62}}, "Si_O_Si_bridges": 39, "oxygens_on_one_Si": 18, "O_O_bonds": 0}, "structure_from_the_learned_potentials": {"cell_angstrom": [10.5, 10.5, 30.0], "elements": "Si O Si O O O O O O Si O O Si O O O Si O O O Si O O O Si O O O O O Si O Si Si Si Si Si Si O O O O O Si Si O O O Si O O Si O Si Si O O Si O Si O O O O Si O O O O O Si O O Hf O O O O O O O O Hf Hf O Hf O O Hf O O O O O O O O O Hf Hf Hf Hf Hf Hf Hf O Hf O O O O O Hf Hf Hf Hf O O O Hf O O O Hf O O O Hf O O O O O Hf Hf O O O O Hf O Hf O O O Pa O Pa O Dy O O Dy O O Pa O O O O O O Dy Pa Dy O O O", "tags": "001010011000010001111111000001010000111000110110110101100110010001101110211221221112112121212112221212111221111211212211222211222212122112121221111111111111111111111111", "positions_angstrom": [[4.132, 8.754, 6.165], [2.688, 8.373, 5.463], [8.435, 8.254, 11.644], [7.721, 10.191, 6.526], [3.914, 0.05, 10.621], [3.812, 10.216, 6.773], [1.936, 1.716, 6.283], [5.639, 5.208, 10.485], [2.126, 4.326, 14.347], [5.612, 3.394, 6.877], [0.353, 2.418, 8.373], [10.269, 0.332, 6.879], [8.254, 7.881, 8.7], [9.208, 3.028, 10.536], [8.756, 3.938, 8.135], [3.432, 5.638, 8.583], [9.342, 2.672, 8.967], [1.865, 1.673, 10.893], [3.721, 5.406, 12.306], [4.182, 2.789, 10.473], [3.478, 9.052, 11.081], [6.705, 2.966, 10.953], [8.146, 1.826, 12.732], [1.533, 6.22, 10.241], [0.407, 1.832, 6.835], [3.043, 1.366, 8.553], [9.001, 9.326, 8.683], [4.945, 4.82, 6.454], [0.233, 7.231, 5.784], [9.976, 8.044, 12.017], [9.237, 6.753, 6.223], [3.572, 7.962, 9.868], [8.638, 3.799, 6.508], [2.546, 6.866, 9.208], [3.883, 5.871, 7.028], [1.753, 7.31, 6.31], [0.98, 8.258, 12.672], [8.888, 0.403, 12.729], [1.956, 9.043, 11.632], [9.83, 2.774, 6.008], [2.514, 5.866, 6.133], [5.71, 3.415, 8.481], [0.481, 3.224, 12.484], [1.113, 1.768, 12.343], [7.04, 8.724, 6.307], [5.999, 4.412, 17.238], [8.157, 9.863, 11.706], [8.46, 1.379, 8.489], [5.521, 3.648, 10.081], [10.418, 0.632, 12.315], [4.424, 7.41, 7.053], [7.467, 4.851, 14.239], [5.634, 8.903, 5.503], [6.138, 3.081, 16.255], [8.095, 3.107, 11.75], [9.16, 6.843, 7.846], [8.917, 5.226, 5.795], [3.272, 1.47, 10.152], [8.009, 7.524, 10.243], [3.354, 1.25, 6.984], [6.888, 8.104, 7.829], [7.398, 7.576, 12.709], [7.098, 3.296, 6.212], [4.581, 2.198, 6.473], [8.854, 0.055, 7.639], [2.151, 1.434, 13.546], [1.478, 6.842, 13.156], [1.863, 7.658, 7.93], [7.458, 3.498, 15.243], [4.558, 8.49, 12.145], [1.784, 5.345, 15.524], [8.114, 7.74, 5.56], [9.249, 1.414, 24.483], [6.973, 1.228, 19.078], [8.257, 10.161, 18.844], [6.44, 1.412, 24.533], [9.25, 4.917, 24.48], [8.191, 8.416, 20.824], [1.51, 3.163, 22.721], [4.005, 8.413, 24.484], [5.883, 6.623, 18.727], [2.895, 4.864, 20.893], [9.469, 6.57, 16.728], [0.044, 10.161, 24.109], [6.981, 1.882, 17.082], [1.543, 1.419, 19.366], [4.0, 1.419, 24.479], [3.015, 6.121, 18.672], [7.878, 1.414, 23.01], [5.716, 10.155, 18.815], [4.041, 6.662, 22.524], [8.796, 4.788, 17.406], [9.256, 8.415, 24.483], [5.496, 4.562, 20.094], [5.923, 5.225, 14.011], [3.997, 4.917, 24.484], [6.439, 4.912, 24.534], [4.035, 3.17, 22.524], [4.124, 3.169, 20.466], [5.294, 6.663, 24.11], [6.932, 8.495, 18.992], [2.629, 4.915, 23.008], [9.474, 3.147, 20.443], [9.635, 6.696, 20.358], [1.552, 4.741, 18.817], [6.76, 3.164, 22.72], [0.047, 6.664, 24.105], [0.278, 1.421, 16.012], [6.669, 8.189, 16.942], [8.13, 1.332, 20.857], [0.238, 8.36, 20.412], [9.286, 3.162, 22.526], [7.221, 5.007, 18.816], [0.011, 9.957, 15.485], [7.877, 4.914, 23.009], [4.312, 10.196, 20.321], [9.289, 10.162, 22.526], [1.191, 4.914, 24.531], [0.403, 10.343, 18.817], [9.585, 10.095, 20.412], [1.19, 1.412, 24.537], [6.446, 8.415, 24.535], [6.764, 10.163, 22.717], [5.29, 3.164, 24.107], [9.252, 8.51, 16.2], [1.435, 9.048, 16.654], [6.765, 6.665, 22.723], [5.297, 10.162, 24.108], [1.514, 10.164, 22.721], [4.04, 10.16, 22.527], [2.952, 8.432, 20.675], [9.29, 6.665, 22.523], [8.018, 3.048, 19.02], [2.633, 8.415, 23.01], [2.626, 1.414, 23.01], [2.965, 0.002, 18.855], [8.166, 4.986, 20.768], [1.516, 6.665, 22.715], [2.896, 1.386, 20.946], [0.04, 3.162, 24.11], [0.362, 6.081, 15.518], [7.882, 8.414, 23.011], [1.197, 8.412, 24.533], [0.181, 2.902, 18.701], [3.925, 8.29, 17.852], [4.871, 6.943, 16.508], [8.139, 4.408, 12.786], [4.33, 6.608, 20.277], [1.632, 4.288, 16.821], [1.579, 5.049, 12.08], [8.364, 6.861, 18.757], [2.82, 3.054, 18.93], [2.547, 2.462, 15.289], [4.728, 2.619, 15.702], [0.412, 6.568, 18.375], [5.308, 6.473, 12.25], [5.339, 7.776, 14.733], [5.505, 8.42, 20.552], [3.008, 6.358, 15.823], [0.161, 1.432, 20.824], [0.855, 9.222, 13.971], [0.188, 4.881, 20.389], [9.226, 2.744, 16.869], [1.866, 8.536, 18.515], [7.46, 8.411, 14.812], [8.744, 10.258, 14.248], [5.391, 1.594, 20.309], [8.128, 6.131, 15.069]]}, "structure_after_r2SCAN": {"cell_angstrom": [10.5, 10.5, 30.0], "elements": "Si O Si O O O O O O Si O O Si O O O Si O O O Si O O O Si O O O O O Si O Si Si Si Si Si Si O O O O O Si Si O O O Si O O Si O Si Si O O Si O Si O O O O Si O O O O O Si O O Hf O O O O O O O O Hf Hf O Hf O O Hf O O O O O O O O O Hf Hf Hf Hf Hf Hf Hf O Hf O O O O O Hf Hf Hf Hf O O O Hf O O O Hf O O O Hf O O O O O Hf Hf O O O O Hf O Hf O O O Pa O Pa O Dy O O Dy O O Pa O O O O O O Dy Pa Dy O O O", "tags": "001010011000010001111111000001010000111000110110110101100110010001101110211221221112112121212112221212111221111211212211222211222212122112121221111111111111111111111111", "positions_angstrom": [[4.132, 8.754, 6.165], [2.688, 8.373, 5.463], [8.682, 8.05, 11.651], [7.721, 10.191, 6.526], [3.922, 0.032, 10.661], [3.812, 10.216, 6.773], [1.936, 1.716, 6.283], [5.692, 5.031, 10.618], [2.697, 3.998, 14.148], [5.612, 3.394, 6.877], [0.353, 2.418, 8.373], [10.269, 0.332, 6.879], [8.254, 7.881, 8.7], [9.234, 2.949, 10.557], [8.756, 3.938, 8.135], [3.432, 5.638, 8.583], [9.342, 2.672, 8.967], [1.849, 1.659, 10.852], [3.893, 5.782, 12.441], [4.147, 2.765, 10.508], [3.685, 8.967, 11.043], [6.697, 2.684, 10.853], [8.166, 1.615, 12.691], [1.65, 6.168, 10.31], [0.407, 1.832, 6.835], [3.043, 1.366, 8.553], [9.001, 9.326, 8.683], [4.945, 4.82, 6.454], [0.233, 7.231, 5.784], [10.244, 8.003, 11.57], [9.237, 6.753, 6.223], [3.572, 8.007, 9.763], [8.638, 3.799, 6.508], [2.546, 6.866, 9.208], [3.883, 5.871, 7.028], [1.753, 7.31, 6.31], [1.09, 7.962, 12.509], [9.074, 0.324, 12.955], [2.323, 8.764, 11.877], [9.83, 2.774, 6.008], [2.514, 5.866, 6.133], [5.71, 3.415, 8.481], [0.641, 3.121, 12.656], [1.209, 1.656, 12.356], [7.04, 8.724, 6.307], [6.264, 3.601, 17.162], [8.305, 9.524, 12.298], [8.46, 1.379, 8.489], [5.538, 3.515, 10.076], [10.496, 0.55, 12.302], [4.424, 7.41, 7.053], [7.543, 4.512, 14.216], [5.634, 8.903, 5.503], [6.44, 2.417, 16.044], [8.057, 2.875, 11.684], [9.16, 6.843, 7.846], [8.917, 5.226, 5.795], [3.264, 1.422, 10.142], [7.986, 7.565, 10.267], [3.354, 1.25, 6.984], [6.888, 8.104, 7.829], [7.866, 7.159, 12.73], [7.098, 3.296, 6.212], [4.581, 2.198, 6.473], [8.854, 0.055, 7.639], [2.318, 1.14, 13.42], [1.3, 6.488, 13.015], [1.863, 7.658, 7.93], [7.643, 3.072, 15.048], [4.999, 8.418, 11.82], [2.206, 4.938, 15.336], [8.114, 7.74, 5.56], [9.633, 0.787, 24.123], [7.351, 0.616, 18.766], [8.627, 9.553, 18.513], [6.824, 0.785, 24.173], [9.634, 4.29, 24.12], [8.579, 7.805, 20.484], [1.894, 2.536, 22.361], [4.389, 7.786, 24.124], [6.257, 6.007, 18.341], [3.254, 4.226, 20.524], [9.755, 6.057, 16.45], [0.428, 9.534, 23.75], [7.348, 1.219, 16.758], [1.887, 0.813, 18.87], [4.384, 0.792, 24.119], [3.281, 5.661, 18.474], [8.262, 0.787, 22.65], [6.09, 9.566, 18.516], [4.425, 6.035, 22.164], [9.143, 4.207, 17.114], [9.64, 7.788, 24.124], [5.852, 4.019, 19.876], [6.014, 5.061, 14.252], [4.381, 4.29, 24.124], [6.823, 4.285, 24.174], [4.419, 2.543, 22.164], [4.488, 2.549, 20.099], [5.678, 6.036, 23.75], [7.302, 7.903, 18.677], [3.013, 4.287, 22.648], [9.865, 2.546, 20.091], [10.019, 6.102, 20.01], [1.921, 4.15, 18.59], [7.144, 2.537, 22.36], [0.431, 6.036, 23.745], [0.93, 0.946, 16.139], [7.025, 7.755, 16.629], [8.514, 0.715, 20.522], [0.638, 7.768, 20.093], [9.67, 2.535, 22.166], [7.582, 4.385, 18.509], [0.426, 9.52, 15.518], [8.261, 4.287, 22.65], [4.662, 9.59, 19.963], [9.673, 9.535, 22.166], [1.575, 4.287, 24.171], [0.752, 9.665, 18.387], [9.976, 9.485, 20.051], [1.574, 0.785, 24.177], [6.83, 7.788, 24.175], [7.148, 9.535, 22.358], [5.674, 2.537, 23.748], [9.601, 8.085, 16.06], [1.94, 8.456, 16.308], [7.149, 6.038, 22.363], [5.681, 9.535, 23.748], [1.897, 9.537, 22.362], [4.424, 9.533, 22.167], [3.349, 7.826, 20.337], [9.674, 6.038, 22.164], [8.415, 2.414, 18.668], [3.016, 7.788, 22.65], [3.01, 0.787, 22.65], [3.305, -0.634, 18.497], [8.539, 4.366, 20.415], [1.9, 6.038, 22.356], [3.242, 0.779, 20.552], [0.424, 2.535, 23.75], [0.724, 5.54, 15.353], [8.266, 7.787, 22.651], [1.581, 7.785, 24.173], [0.555, 2.414, 18.386], [4.374, 7.698, 17.641], [5.294, 6.559, 16.1], [7.97, 4.192, 12.68], [4.743, 6.003, 19.928], [2.134, 3.844, 16.582], [1.924, 4.815, 11.989], [8.716, 6.29, 18.425], [3.199, 2.445, 18.547], [2.9, 2.054, 15.16], [5.065, 1.934, 15.448], [0.749, 5.979, 18.135], [5.625, 6.448, 12.234], [5.723, 7.677, 14.426], [5.895, 7.798, 20.231], [3.315, 6.078, 15.682], [0.55, 0.799, 20.378], [0.683, 8.897, 13.785], [0.554, 4.293, 20.147], [9.539, 2.17, 16.522], [2.242, 7.865, 18.188], [7.864, 8.357, 14.633], [9.082, 10.444, 14.576], [5.763, 0.997, 19.976], [8.373, 5.69, 14.993]]}, "notes_on_the_results": {"known_limit": "Where our DFT code holds a lanthanide's 4f shell in the core, it uses pslibrary's PAW files with an added f projector. That projector was set by agreement with VASP, so a repeat in VASP isn't wholly independent. "}, "run_times": ["melt and quench of 2 cells with the learned potential PET-MAD, 64 runs (168 atoms): 2,068 to 5,717 s each on 4 vCPUs (AMD EPYC, Intel Xeon).", "r²SCAN relaxation in our DFT code, 128 runs (168 atoms): 324 to 1,745 s each on 16 vCPUs (AMD EPYC, Intel Xeon).", "HSE06 single point in our DFT code, 4 runs (168 atoms): 558 to 1,203 s each on 16 vCPUs (AMD EPYC, Intel Xeon)."]}